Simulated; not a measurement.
{"series": "Reduction of M(V) with 1 × chloride, at a net charge of 0, to M(IV), with no proton", "what_changes": "the element M", "about": "These values are gathered from the members' own records, and the series may have further members that aren't given here. A pair of members is compared in the methods that have both. The methods disagree on it if two put it in opposite orders, each by more than any stated margin, and it's otherwise too close to tell if one is within that margin. Signs are counted likewise. A percentage is null where the mean size is within the margin. Agreement between methods doesn't show that they're right.", "quantities": [{"quantity": "standard potential against the hydrogen electrode, in V, with 12 outer waters", "methods_and_checks": ["Single points in def2-TZVPD and SMD water, with any CCSD(T) in a local approximation (DLPNO) and near its basis limit, on B3LYP-D4's structures and vibrations of the lowest forms that a learned potential proposed, at 25 °C. Any CCSD(T) has ωB97M-V's outer waters. All methods share their arrangements, which scatter by about 6 kJ/mol a solute, so small differences between members may be chance. Against 76 potentials that were measured, or follow from measured constants, ωB97M-V's values with 12 outer waters were 0.20 V off on average (34% of their mean size), with a mean error of +0.12. The other methods' average misses were: PBE0-D3(BJ) 0.19, r²SCAN-D4 0.31, CCSD(T) 0.08 (on 12). Between like-charged cases that differ only in the ion or the ligand, the 104 changes were off by 35% of their measured mean size, and 96% of the 83 of 0.2 V or more had the right sign. Within one oxidation state, the 46 changes were off by 14% of their measured mean size, and 100% of the 35 of 0.2 V or more had the right sign. The check of ωB97M-V, whose marks were 0.3 V, 50% and 85%, was passed."], "members": [{"member": "V", "note": "[VO₂Cl(H₂O)₃] + e⁻ ⇌ [VOCl(OH)₂(H₂O)]⁻ + H₂O.", "ωB97M-V": 0.94, "PBE0-D3(BJ)": 0.94, "r²SCAN-D4": 0.41}, {"member": "Mo", "note": "[MoOCl(OH)₂(H₂O)₂] + e⁻ ⇌ [MoCl(OH)₄(H₂O)]⁻.", "ωB97M-V": -0.36, "PBE0-D3(BJ)": -0.41, "r²SCAN-D4": -0.62}, {"member": "W", "note": "[WOCl(OH)₂(H₂O)₂] + e⁻ ⇌ [WCl(OH)₄(H₂O)]⁻.", "ωB97M-V": -0.91, "PBE0-D3(BJ)": -0.91, "r²SCAN-D4": -1.1}], "agreement": {"margin": 0.05, "all methods": {"on_each_member's_sign": {"agree": 3, "disagree": 0}, "on_each_pair's_order": {"agree": 3, "disagree": 0}}, "PBE0-D3(BJ) against ωB97M-V": {"on_each_member's_sign": {"agree": 3, "disagree": 0}, "on_each_pair's_order": {"agree": 3, "disagree": 0}, "mean_difference": -0.0167, "mean_absolute_difference_as_percent_of_the_mean_size": 2.3, "mean_absolute_difference_in_changes_between_members_as_percent_of_their_mean_size": 2.7}, "r²SCAN-D4 against ωB97M-V": {"on_each_member's_sign": {"agree": 3, "disagree": 0}, "on_each_pair's_order": {"agree": 3, "disagree": 0}, "mean_difference": -0.327, "mean_absolute_difference_as_percent_of_the_mean_size": 44.3, "mean_absolute_difference_in_changes_between_members_as_percent_of_their_mean_size": 18.4}}}, {"quantity": "standard potential against the hydrogen electrode, in V, with no outer waters", "methods_and_checks": ["Single points in def2-TZVPD and SMD water, with any CCSD(T) in a local approximation (DLPNO) and near its basis limit, on B3LYP-D4's structures and vibrations of the lowest forms that a learned potential proposed, at 25 °C. Each species' form was chosen by ωB97M-V, allowing for outer waters, and so needn't be its lowest without them, or in another method. Against 76 potentials that were measured, or follow from measured constants, ωB97M-V's values with no outer waters were 0.47 V off on average (83% of their mean size), with a mean error of +0.43. The other methods' average misses were: PBE0-D3(BJ) 0.36, r²SCAN-D4 0.27, LC-ωPBE-D3(BJ) 0.44, CCSD(T) 0.29 (on 12). Between like-charged cases that differ only in the ion or the ligand, the 104 changes were off by 29% of their measured mean size, and 99% of the 83 of 0.2 V or more had the right sign. Within one oxidation state, the 46 changes were off by 18% of their measured mean size, and 100% of the 35 of 0.2 V or more had the right sign. The check of ωB97M-V, whose marks were 0.3 V, 50% and 85%, was missed."], "members": [{"member": "V", "note": "[VO₂Cl(H₂O)₃] + e⁻ ⇌ [VOCl(OH)₂(H₂O)]⁻ + H₂O.", "ωB97M-V": 1.02, "PBE0-D3(BJ)": 0.79, "r²SCAN-D4": 0.27, "LC-ωPBE-D3(BJ)": 0.87}, {"member": "Mo", "note": "[MoOCl(OH)₂(H₂O)₂] + e⁻ ⇌ [MoCl(OH)₄(H₂O)]⁻.", "ωB97M-V": -0.39, "PBE0-D3(BJ)": -0.64, "r²SCAN-D4": -0.83, "LC-ωPBE-D3(BJ)": -0.5}, {"member": "W", "note": "[WOCl(OH)₂(H₂O)₂] + e⁻ ⇌ [WCl(OH)₄(H₂O)]⁻.", "ωB97M-V": -0.89, "PBE0-D3(BJ)": -1.12, "r²SCAN-D4": -1.27, "LC-ωPBE-D3(BJ)": -1.0}], "agreement": {"margin": 0.05, "all methods": {"on_each_member's_sign": {"agree": 3, "disagree": 0}, "on_each_pair's_order": {"agree": 3, "disagree": 0}}, "PBE0-D3(BJ) against ωB97M-V": {"on_each_member's_sign": {"agree": 3, "disagree": 0}, "on_each_pair's_order": {"agree": 3, "disagree": 0}, "mean_difference": -0.237, "mean_absolute_difference_as_percent_of_the_mean_size": 30.9, "mean_absolute_difference_in_changes_between_members_as_percent_of_their_mean_size": 1.0}, "r²SCAN-D4 against ωB97M-V": {"on_each_member's_sign": {"agree": 3, "disagree": 0}, "on_each_pair's_order": {"agree": 3, "disagree": 0}, "mean_difference": -0.523, "mean_absolute_difference_as_percent_of_the_mean_size": 68.3, "mean_absolute_difference_in_changes_between_members_as_percent_of_their_mean_size": 19.4}, "LC-ωPBE-D3(BJ) against ωB97M-V": {"on_each_member's_sign": {"agree": 3, "disagree": 0}, "on_each_pair's_order": {"agree": 3, "disagree": 0}, "mean_difference": -0.123, "mean_absolute_difference_as_percent_of_the_mean_size": 16.1, "mean_absolute_difference_in_changes_between_members_as_percent_of_their_mean_size": 2.1}}}]}